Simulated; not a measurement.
{"formula": "ZnHPO4·H2O", "space_group": "P-1", "property": "Bader charges", "method": {"name": "r²SCAN+rVV10, with Bader's analysis of the density", "program": "our DFT code", "known_error": "In our tests on over 100 crystals, our DFT code's and VASP's mean charges of an element differed by 0.01 e in the median, and by about 0.3 e at most, in perchlorates, where our DFT code's match a calculation with all the electrons."}, "notes": ["Sites are numbered by element in the order of the structure's list, and are given only where an element's atoms differ by 0.05 e or more.", "A Bader charge is not an oxidation state: in a salt it's usually smaller, and in an alloy it also counts how the atoms share the space.", "Our own script averages the atoms' charges, and gives any maximum of the density on a bond between two like atoms of a non-metal or metalloid to those atoms.", "The remaining notes are on the crystal's structure and ground state.", "The gap in r²SCAN+rVV10 is typically 20 to 30% too narrow, by our tests."], "values": {"mean_charges_e": {"Zn": 1.45, "H": 0.65, "P": 3.88, "O": -1.46}, "charges_of_unlike_sites_e": {"H1": 0.66, "H2": 0.65, "H3": 0.65, "H4": 0.62, "H5": 0.66, "H6": 0.64, "H7": 0.67, "H8": 0.63, "H9": 0.67, "O1": -1.51, "O2": -1.26, "O3": -1.52, "O4": -1.52, "O5": -1.52, "O6": -1.48, "O7": -1.25, "O8": -1.48, "O9": -1.22, "O10": -1.52, "O11": -1.52, "O12": -1.52, "O13": -1.48, "O14": -1.52, "O15": -1.53}, "mean_basin_volumes_Å3": {"Zn": 8.9, "H": 1.7, "P": 2.8, "O": 15.2}}, "structure": {"cell": {"a": 6.389, "b": 7.648, "c": 12.286, "alpha": 72.59, "beta": 80.38, "gamma": 81.11}, "sites": [["Zn", "2i", 0.0043, 0.0542, 0.3016], ["Zn", "2i", 0.1413, 0.675, 0.9471], ["Zn", "2i", 0.3476, 0.8828, 0.0905], ["H", "2i", -0.0008, 0.79, 0.5286], ["H", "2i", 0.1802, 0.2867, 0.369], ["H", "2i", 0.1783, 0.5235, 0.7758], ["H", "2i", 0.2752, 1.0151, 0.5128], ["H", "2i", 0.3019, 0.2954, 0.6953], ["H", "2i", 0.3436, 0.6678, 0.7527], ["H", "2i", 0.3611, 0.4076, 0.4971], ["H", "2i", 0.3779, 0.0602, 0.6045], ["H", "2i", 0.3511, 0.4996, 0.2106], ["P", "2i", 0.1501, 0.1362, 0.8652], ["P", "2i", 0.3141, 0.6798, 0.3656], ["P", "2i", 0.3444, 0.287, 0.1132], ["O", "2i", 0.0624, 0.8115, 0.0675], ["O", "2i", 0.0968, 0.1832, 0.4043], ["O", "2i", 0.1408, 0.9708, 0.822], ["O", "2i", 0.1216, 0.8083, 0.3966], ["O", "2i", 0.1616, 0.4058, 0.0496], ["O", "2i", 0.1809, 0.3118, 0.7589], ["O", "2i", 0.1947, 0.6468, 0.7816], ["O", "2i", 0.2715, 0.4758, 0.4345], ["O", "2i", 0.3019, 0.9668, 0.5928], ["O", "2i", 0.2814, 0.0925, 0.1758], ["O", "2i", 0.3321, 0.0994, 0.9379], ["O", "2i", 0.3416, 0.6841, 0.2387], ["O", "2i", 0.3719, 0.3632, 0.2165], ["O", "2i", 0.4446, 0.7102, 0.966], ["O", "2i", 0.4796, 0.2797, 0.6019]], "relaxed_in": "r²SCAN+rVV10", "starting_structure": "a calculated one from the Materials Project"}, "ground_state": {"method": "r²SCAN+rVV10", "program": "our DFT code", "energy_above_hull_meV_per_atom": 0, "magnetic_order": "none"}, "run_times": {"this_property": ["Our DFT code, r²SCAN+rVV10 single point with Bader charges (60 atoms, 84 k-points): 53 s on 16 vCPUs (AMD EPYC)."]}}